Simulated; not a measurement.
{"formula": "TlTaSe3", "space_group": "Pnma", "property": "Bader charges", "method": {"name": "r²SCAN+rVV10, with Bader's analysis of the density", "program": "our DFT code", "known_error": "In our tests on over 100 crystals, our DFT code's and VASP's mean charges of an element differed by 0.01 e in the median, and by about 0.3 e at most, in perchlorates, where our DFT code's match a calculation with all the electrons."}, "notes": ["Sites are numbered by element in the order of the structure's list, and are given only where an element's atoms differ by 0.05 e or more.", "A Bader charge is not an oxidation state: in a salt it's usually smaller, and in an alloy it also counts how the atoms share the space.", "Our own script averages the atoms' charges, and gives any maximum of the density on a bond between two like atoms of a non-metal or metalloid to those atoms.", "The values leave out spin–orbit coupling."], "caution": "The crystal's structure or ground state is in some doubt; see the notes after the results.", "structure": {"cell": {"a": 9.546, "b": 3.633, "c": 14.813}, "sites": [["Tl", "4c", -0.0225, 0.25, 0.1714], ["Ta", "4c", 0.1627, 0.25, 0.5714], ["Se", "4c", 0.027, 0.25, 0.3996], ["Se", "4c", 0.1825, 0.25, -0.0009], ["Se", "4c", 0.257, 0.25, 0.7197]], "relaxed_in": "r²SCAN+rVV10", "starting_structure": "a calculated one from the Materials Project"}, "values": {"mean_charges_e": {"Tl": 0.61, "Ta": 1.91, "Se": -0.84}, "charges_of_unlike_sites_e": {"Se1": -0.89, "Se2": -0.88, "Se3": -0.75}, "mean_basin_volumes_Å3": {"Tl": 27.3, "Ta": 13.6, "Se": 29.2}}, "ground_state": {"method": "r²SCAN+rVV10", "program": "our DFT code", "energy_above_hull_meV_per_atom": 0, "magnetic_order": "none"}, "notes_on_the_results": {"notes": ["The remaining notes are on the crystal's structure and ground state.", "The ground state's band edges weren't searched for again with spin–orbit coupling, so its gap with that may be too wide.", "In r²SCAN+rVV10, a gap as narrow as this crystal's is often half the real one, or less."]}, "run_times": {"this_property": ["Our DFT code, r²SCAN+rVV10 single point with Bader charges (20 atoms, 84 k-points): 23 s on 16 vCPUs (AMD EPYC)."]}}